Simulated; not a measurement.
{"formula": "CePm2PN5", "space_group": "I4/mcm", "property": "band gap", "method": {"name": "HSE06, without phonons or spin–orbit coupling", "program": "our DFT code", "known_error": "In our three tests on gaps that end in an empty f level, HSE06 without spin–orbit coupling lay 0 to 1.1 eV above the measured optical gap."}, "notes": ["Real 4f levels can lie within the gap, and absorb light below it.", "Coordinates of k are in the reciprocal axes of the conventional cell.", "The remaining notes are on the crystal's structure and ground state.", "Pm is calculated as trivalent, with its 4f electrons held in the core, so their moment and levels are left out. Its PAW file is pslibrary's, regenerated with an added f projector that was set by agreement with VASP."], "values": {"band_gap_eV": 1.03, "gap_type": "indirect", "valence_top_at": "zone-boundary point k = (0.5, 0.5, 0)", "conduction_bottom_at": "zone-boundary point k = (0, 0, 1)", "least_direct_gap_eV": 1.16, "least_direct_gap_at": "zone-boundary point k = (0.5, 0.5, 0)"}, "structure": {"cell": {"a": 6.657, "c": 10.648}, "sites": [["Ce", "4a", 0, 0, 0.25], ["Pm", "8h", 0.1759, 0.6759, 0], ["P", "4b", 0, 0.5, 0.25], ["N", "4c", 0, 0, 0], ["N", "16l", 0.1372, 0.6372, 0.3447]], "relaxed_in": "r²SCAN", "starting_structure": "a calculated one from the Alexandria database"}, "ground_state": {"method": "r²SCAN", "program": "our DFT code", "energy_above_hull_meV_per_atom": 3, "band_gap_eV": 0.45, "magnetic_order_without_the_4f_moments_of_Pm": "none"}, "run_times": {"this_property": ["Our DFT code, HSE06 single point with band energies (18 atoms, 75 k-points, bands at 4 k-points): 5.7 min on 16 vCPUs (Intel Xeon)."]}}